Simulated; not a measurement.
{"formula": "Dy3Ni6Al2", "space_group": "Im-3m", "property": "plasma frequency and Fermi velocity", "method": {"name": "r²SCAN", "program": "Our DFT code and BoltzTraP2 26.3.1", "known_error": "In our tests on 28 metals, its plasma frequencies missed the measured ones by 13% in the median and were mostly too high, most of all in the magnets Fe and FeSn, at 1.7 and 2.6 times the measured."}, "notes": ["BoltzTraP2 interpolated the bands from 1059 irreducible k-points. The sums over the Fermi surface are at 300 K, without spin–orbit coupling. The plasma frequency is Drude's, unscreened. All electrons are taken to have one mean free path λ, which isn't calculated. Correlations that make electrons heavier are left out.", "The remaining notes are on the crystal's structure and ground state.", "Dy is calculated as trivalent, with its 4f electrons held in the core, so their moment and levels are left out. Its PAW file is pslibrary's, regenerated with an added f projector that was set by agreement with VASP."], "structure": {"cell": {"a": 8.849}, "sites": [["Dy", "12e", 0.2942, 0, 0], ["Ni", "24h", 0, 0.334, 0.334], ["Al", "8c", 0.25, 0.25, 0.25]], "relaxed_in": "r²SCAN", "starting_structure": "a measured one from the Crystallography Open Database"}, "values": {"plasma_frequency_eV": 2.23, "rms_fermi_velocity_1e5_m_per_s": 2.33, "resistivity_times_mean_free_path_1e-16_ohm_m2": 26.3}, "ground_state": {"method": "r²SCAN", "program": "our DFT code", "energy_above_hull_meV_per_atom": 0, "magnetic_order_without_4f_moments": "none"}, "notes_on_the_results": {"notes": ["On their own k-mesh, these sums have 0.55 states per eV and atom at the Fermi level."]}, "run_times": {"this_property": ["Our DFT code, r²SCAN single point with band energies (22 atoms, 5×5×5 k-mesh, bands at 16 k-points): 26 s on 4 vCPUs (AMD EPYC).", "Our DFT code, r²SCAN single point with band energies, 11 runs (22 atoms, 5×5×5 k-mesh): from 11 s (bands at 35 k-points) to 58 s (bands at 320 k-points) on 16 vCPUs (AMD EPYC), summing to 7.9 min.", "BoltzTraP2, band interpolation and Boltzmann transport, 6 runs (22 atoms, 11 bands): from 4 s (16 irreducible k-points) to 24 s (1,059 irreducible k-points) on 4 vCPUs (AMD EPYC), summing to 51 s.", "Together these used 2.2 vCPU-hours."]}}